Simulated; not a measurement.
{"formula": "C18H18Br2N2", "space_group": "P2_1/c", "property": "point defect", "of": {"defect": "O on N's site"}, "method": {"name": "r²SCAN+rVV10 supercell at one k-point, searched from several starting structures in PBEsol, corrected for its size, and set against HSE06's band edges", "program": "VASP 6.6.1, with our DFT code for the band edges and the permittivity, and pydefect 0.10.1 for the correction"}, "notes": ["Charges from +1 to −1 were calculated, in a supercell of 160 atoms whose images lie 12.4 Å apart. There, at one mean-value k-point, away from Γ, VASP relaxed eleven defect structures with PBEsol, and then, with r²SCAN+rVV10, the best at each charge that the defect held. A relaxation stops, often at its first step in the second functional, once it is predicted to gain under 4 meV more in the first or 8 meV in the second, and that gain is counted. One that runs out of steps may have up to 50 meV left. The size correction (after Kumagai and Oba) uses a static permittivity taken as 2.7 to 4.0 by axis. In our DFT code's perturbation theory with r²SCAN a polar vibration is too near zero in frequency to fix the permittivity, and that vibration is taken as real and very soft.", "The remaining notes are on the crystal's structure and ground state.", "In a crystal of molecules, the gap in r²SCAN+rVV10 was typically 35 to 45% narrower than by G₀W₀ in our tests."], "caution": "Some of these results are doubtful; see the notes after them.", "structure": {"cell": {"a": 11.136, "b": 9.302, "c": 8.221, "beta": 98.41}, "sites": [["C", "4e", 0.0049, 0.1863, 0.4483], ["C", "4e", 0.0099, 0.0305, 0.2155], ["C", "4e", 0.0559, 0.6169, 0.1899], ["C", "4e", 0.1301, 0.1745, 0.4892], ["C", "4e", 0.1346, 0.0169, 0.2541], ["C", "4e", 0.1866, 0.638, 0.2363], ["C", "4e", 0.193, 0.0906, 0.3905], ["C", "4e", 0.3699, 0.6312, 0.4157], ["C", "4e", 0.433, 0.0105, 0.9675], ["H", "4e", 0.039, 0.0264, 0.8885], ["H", "4e", 0.0463, 0.7514, 0.9766], ["H", "4e", 0.1853, 0.5474, 0.6776], ["H", "4e", 0.1775, 0.2293, 0.596], ["H", "4e", 0.2353, 0.6827, 0.1406], ["H", "4e", 0.3879, 0.7073, 0.5184], ["H", "4e", 0.3868, 0.0607, 0.0617], ["H", "4e", 0.4076, 0.6782, 0.311], ["H", "4e", 0.4224, 0.0838, 0.862], ["N", "4e", 0.2401, 0.6097, 0.3803], ["Br", "4e", 0.3646, 0.0757, 0.4434]], "relaxed_in": "r²SCAN+rVV10", "starting_structure": "a measured one from the Crystallography Open Database"}, "values": {"host_band_gap_eV": 4.16, "stable_charges": [1, 0, -1], "transition_levels": [{"charges": "+1/0", "above_valence_band_eV": 1.52, "below_conduction_band_eV": 2.64}, {"charges": "0/-1", "above_valence_band_eV": 4.09, "below_conduction_band_eV": 0.07}], "formation_energy_with_fermi_level_at_valence_band_top_eV": {"+1": -1.23, "0": 0.29, "-1": 4.37}, "formation_energy_with_fermi_level_in_mid_gap_eV": 0.29, "growth_for_these_energies": {"chemical_potentials_from_elements_at_0_K_eV": {"O": -2.56, "N": -1.23}, "in_equilibrium_with": ["the phases into which the crystal would decompose, in its place", "Br₂ gas at 1000 K and 1 bar", "elemental C", "solid CH₄ from the Materials Project", "solid NH₄Br from the Materials Project", "solid H₂O from the Materials Project"]}, "unpaired_electrons": {"+1": 0, "0": 1, "-1": 0}, "capture_of_a_carrier": {"charge_before": 1, "captures": "electron", "zero_phonon_line_eV": 2.64, "relaxation_energy_eV": 0.3, "mean_phonon_energy_meV": 125, "huang_rhys_factor": null, "classical_barrier_to_nonradiative_capture_eV": 4.57, "emission_peak_if_radiative_eV": 2.34, "emission_width_at_300_K_eV": 0.46}}, "ground_state": {"method": "r²SCAN+rVV10", "program": "our DFT code", "energy_above_hull_meV_per_atom": 255, "magnetic_order": "none"}, "notes_on_the_results": {"notes": ["Aligned by the mean electrostatic potential, HSE06's valence-band top lies 0.36 eV below r²SCAN+rVV10's, and its conduction-band bottom 0.41 eV above r²SCAN+rVV10's, whose gap is 3.38 eV with the supercell's settings. Unless it is said below, a deep level stays put while those edges move, so its depth changes by that edge's shift.", "At a charge of +1, it has 2 C at 1.28 to 1.48 Å, where N had 2 C at 1.27 to 1.45 Å, and lies 0.3 Å off the site. At a charge of 0, with one unpaired electron and 42% of the atoms' spin on two C, it has 2 C at 1.36 to 1.44 Å, where N had 2 C at 1.27 to 1.45 Å, and lies 0.4 Å off the site. At a charge of −1, it has 2 C at 1.39 to 1.42 Å, where N had 2 C at 1.27 to 1.45 Å, and lies 0.6 Å off the site.", "By these energies the crystal can't form from Br₂, H₂ and N₂ at 1000 K and 1 bar (−1.08 eV for Br, −0.71 eV for H and −1.03 eV for N), so, of the growths that its competing phases allow, the one that needs the least of those gases is taken, whether or not it is the best. These energies put the crystal 255 meV per atom above its competing phases of other formulas, so it is taken as level with them, which narrows the chemical potentials' range or fixes them.", "At a charge of +1 the defect can capture an electron from the conduction-band bottom, which frees 2.64 eV. The atoms then move, by 2.5 amu^½ Å in mass-weighted distance, and give 0.30 eV to phonons, so the emission peaks at 2.34 eV. Of that relaxation, 0.04 eV is the correction for the cell's size, mostly for the ions' polarisation beyond it. The motion and its forces are only those within the cell. By the forces that set off that motion, the phonons' mean energy is 125 meV, and so the Huang–Rhys factor is 2.4. That makes the band 0.46 eV wide at half its height in the cold, and 0.46 eV at 300 K. The two states' parabolas cross 4.6 eV up, which is the classical barrier to capture without light. Any error in HSE06's gap passes into these energies. Stiff modes rule the phonons' mean energy, and far softer ones the atoms' motion, so that Huang–Rhys factor can't be trusted. In our tests in GaN, this method's emission peaks were 0.15 to 0.9 eV too low.", "With the Fermi level less than 1.23 eV above the valence-band top its energy is below zero, so it would form until it had pushed the Fermi level back. No growth is in equilibrium with so unstable a crystal. Its own atoms' chemical potentials are on average 0.26 eV higher than those that are used, and one element's may be many times that, which would shift the formation energies, but not the levels.", "The level (0/−1) lies inside r²SCAN's own conduction band, and would leave the gap if it moved with that edge to HSE06's. The level (0/−1) lies so near the conduction-band bottom that the charge −1 may not be stable. Only the nearest neighbours are listed, so longer bonds may be left out. HSE06 often makes so wide a gap too narrow, by a few tenths of an eV or, in the widest, by over 2 eV, so levels may lie further from one edge or both than is given, and one just inside the true gap may be missed. The edges' error also passes into the formation energies of charged states, and of those with a shallow or localised carrier."], "on_the_method": {"known_error": "Twenty donors' levels were 0.15 eV from measured ones on average, but the seven deeper than 0.1 eV were 0.4 off and the worst 1.4; formation energies were 0.5 eV off for Schottky and Frenkel pairs, nearly all in halides, and a like calculation of neutral oxygen vacancies was 0.8 eV off."}}, "run_times": {"this_property": ["Our DFT code, r²SCAN single point, 2 runs (80 atoms): 9 s (12 k-points) and 15 s (54 k-points) on 16 vCPUs.", "Our DFT code, r²SCAN single point with band energies, 3 runs (80 atoms): from 21 s (12 k-points, bands at 20 k-points) to 30 s (12 k-points, bands at 51 k-points) on 16 vCPUs (Intel Xeon), summing to 74 s.", "Our DFT code, HSE06 single point with band energies (80 atoms, 8 k-points, bands at 1 k-point): 1.9 min on 32 vCPUs (Intel Xeon).", "Our DFT code, r²SCAN DFPT Γ-point phonons, permittivity and Born charges with their ground state (80 atoms, 12 k-points, further k-points of its own for the field's response): 5.4 min on 16 vCPUs (Intel Xeon).", "pydefect, finite-size charge corrections, 11 runs: 2 s each on 4 vCPUs (AMD EPYC), summing to 22 s.", "Its runs, timed or not, include those on the perfect crystal, and any on an element, but not those behind its hull of competing phases."]}}